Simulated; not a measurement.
{"formula": "C11H19NO6", "space_group": "P-1", "property": "refractive index and optical absorption", "method": {"name": "r²SCAN+rVV10 by independent particles, moved to HSE06's gap, without excitons, local fields, phonons or spin–orbit coupling", "program": "dft", "known_error": "In our tests on three crystals of molecules or rare-gas atoms the refractive index was 6 to 9% too high, partly because their relaxed cells are denser than the measured ones."}, "notes": ["The onsets rest on HSE06's gap, which is too narrow in such crystals, and leave out excitons, which lower a real edge and so take back much of that error, or reverse it. In our two tests, that gap lay 0.3 and 0.4 eV above the measured edge of absorption.", "The remaining notes are on the crystal's structure and ground state.", "In a crystal of molecules, the gap in r²SCAN+rVV10 was typically 35 to 45% narrower than by G₀W₀ in our tests."], "structure": {"cell": {"a": 7.445, "b": 8.403, "c": 9.484, "alpha": 91.47, "beta": 94.13, "gamma": 96.94}, "sites": [["C", "2i", 0.1241, 0.1499, 0.3057], ["C", "2i", 0.1764, 0.3253, 0.8063], ["C", "2i", 0.2004, 0.0111, 0.3772], ["C", "2i", 0.213, 0.1531, 0.8221], ["C", "2i", 0.2224, 0.6006, 0.9253], ["C", "2i", 0.2275, 0.5732, 0.6638], ["C", "2i", 0.2515, 0.4254, 0.9398], ["C", "2i", 0.253, 0.3949, 0.6731], ["C", "2i", 0.2808, 0.7013, 0.0608], ["C", "2i", 0.2998, 0.6398, 0.5306], ["C", "2i", 0.3101, 0.67, 0.7958], ["H", "2i", -0.0064, 0.1647, 0.3464], ["H", "2i", 0.028, 0.3237, 0.7979], ["H", "2i", 0.0755, 0.6076, 0.9084], ["H", "2i", 0.0808, 0.5794, 0.6525], ["H", "2i", 0.1019, 0.1282, 0.1914], ["H", "2i", 0.1082, 0.8998, 0.3592], ["H", "2i", 0.1901, 0.3757, 0.0323], ["H", "2i", 0.1873, 0.3284, 0.5792], ["H", "2i", 0.2046, -0.013, 0.9612], ["H", "2i", 0.215, 0.2614, 0.3271], ["H", "2i", 0.2261, 0.0341, 0.4911], ["H", "2i", 0.2663, 0.6102, 0.3245], ["H", "2i", 0.2906, 0.7961, 0.7867], ["H", "2i", 0.3544, 0.9435, 0.213], ["H", "2i", 0.397, 0.4174, 0.9557], ["H", "2i", 0.3975, 0.3816, 0.6761], ["H", "2i", 0.4298, 0.8927, 0.3734], ["H", "2i", 0.4567, 0.6629, 0.8079], ["H", "2i", 0.4668, 0.084, 0.3338], ["O", "2i", 0.1643, 0.0952, 0.9435], ["O", "2i", 0.2145, 0.5694, 0.415], ["O", "2i", 0.2797, 0.076, 0.733], ["O", "2i", 0.2865, 0.8521, 0.055], ["O", "2i", 0.3173, 0.6297, 0.1721], ["O", "2i", 0.4249, 0.7494, 0.5285], ["N", "2i", 0.3749, 0.9826, 0.32]], "relaxed_in": "r²SCAN+rVV10", "starting_structure": "a measured one from the Crystallography Open Database"}, "values": {"refractive_index_at_long_wavelengths": 1.59, "electronic_permittivity": 2.53, "refractive_index_at_589_nm": 1.6, "refractive_index_at_589_nm_by_polarisation": {"at 8° from a": 1.56, "at 37° from b": 1.62, "at 35° from c": 1.63}, "birefringence_at_long_wavelengths": 0.069, "birefringence_at_589_nm": 0.072, "abbe_number": 67, "onset_of_direct_absorption_at_1_per_μm_eV": 6.48, "onset_above_band_gap_eV": 0.02, "onset_of_direct_absorption_at_10_per_μm_eV": 7.9, "direct_absorption_at_589_nm_per_μm": 0, "efficiency_of_an_ideal_solar_cell_0.5_μm_thick_by_direct_absorption_percent": 0.0}, "ground_state": {"method": "r²SCAN+rVV10", "program": "dft", "energy_above_hull_meV_per_atom": 96, "magnetic_order": "none"}, "notes_on_the_results": {"notes": ["Every transition is moved up by 1.32 eV, which makes the least direct gap 6.47 eV, as in HSE06. That is also its band gap, to within 0.02 eV.", "The transition across r²SCAN+rVV10's least direct gap, at Γ, is weak: its Kane energy 2|p|²/m is 0.09 eV, as a mean over polarisations. The first transition at that point whose mean Kane energy is 1 eV or more lies 1.70 eV higher.", "Some polarisation reaches 1 per μm at 6.47 eV, and at 7.01 eV all of them do, a spread of 0.55 eV. The first polarisation lies at 21° from c and the last at 8° from a, 86° apart. In between, the strongest absorption falls back to 0.50 per μm, at 6.80 eV.", "Up to 13 eV, the mean ε₂, smoothed by 0.1 eV, has a peak of 2.2 at 8.5 eV."]}, "run_times": {"this_property": ["HSE06 single point with band energies (74 atoms, 12 k-points, bands at 8 k-points): 80 s on 16 vCPUs (Intel Xeon).", "r²SCAN+rVV10 single point with independent-particle optics (74 atoms, 36 k-points, 261 bands, k·p interpolation between the k-points): 40 s on 16 vCPUs (AMD EPYC).", "r²SCAN+rVV10 single point with independent-particle optics (74 atoms, 36 k-points, 1 k-point for the optics, 111 empty bands): 60 s on 16 vCPUs (Intel Xeon).", "Together these used 48 vCPU-minutes."]}}